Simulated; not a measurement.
{"formula": "Sr12As5N2", "space_group": "C2/m", "property": "plasma frequency and Fermi velocity", "method": {"name": "r²SCAN+rVV10", "program": "The DFT code and BoltzTraP2 26.3.1", "known_error": "In our tests on 28 metals, its plasma frequencies missed the measured ones by 13% in the median and were mostly too high, most of all in the magnets Fe and FeSn, at 1.7 and 2.6 times the measured."}, "notes": ["BoltzTraP2 interpolated the bands from 295 irreducible k-points. The sums over the Fermi surface are at 300 K, without spin–orbit coupling. The plasma frequency is Drude's, unscreened. All electrons are taken to have one mean free path λ, which isn't calculated. Correlations that make electrons heavier are left out.", "These are the figures of the magnetic order that is given, and can change much with that order."], "caution": "The crystal's structure or ground state is in some doubt; see the notes after the results.", "structure": {"cell": {"a": 17.02, "b": 7.844, "c": 9.711, "beta": 106.56}, "sites": [["Sr", "4i", 0.0036, 0, 0.3234], ["Sr", "4i", 0.4988, 0, 0.3148], ["Sr", "8j", 0.1498, 0.251, 0.0721], ["Sr", "8j", 0.1618, 0.2568, 0.5832], ["As", "2a", 0, 0, 0], ["As", "4i", 0.3068, 0, 0.1511], ["As", "4i", 0.314, 0, 0.6603], ["N", "4h", 0, 0.2471, 0.5]], "relaxed_in": "r²SCAN+rVV10", "starting_structure": "a calculated one from the Alexandria database"}, "values": {"plasma_frequency_eV": 1.09, "rms_fermi_velocity_1e5_m_per_s": 2.65, "resistivity_times_mean_free_path_1e-16_ohm_m2": 127, "lowest_plasma_frequency_eV": 1.01, "highest_plasma_frequency_eV": 1.15, "resistivity_times_mean_free_path_along_best_axis_1e-16_ohm_m2": 112, "resistivity_times_mean_free_path_along_worst_axis_1e-16_ohm_m2": 154, "spin_polarisation_of_current_percent": -2}, "ground_state": {"method": "r²SCAN+rVV10", "program": "dft", "energy_above_hull_meV_per_atom": 74, "magnetic_order": "ferromagnetic", "kind_of_order_is_decided_in_this_method": false}, "notes_on_the_results": {"notes": ["The plasma frequency is 1.15 eV along b, 1.10 at 16° from [101] and 1.01 at 15° from [10−1], with a root mean square of 1.09.", "The resistivity times λ is 112 × 10⁻¹⁶ Ω m² at 4° from [101], 122 along b and 154 at 21° from c, with a harmonic mean of 127.", "The mean plasma frequency is 0.76 eV for the majority spin and 0.78 eV for the minority spin, which add in squares. In these sums the two spins have 0.19 and 0.02 states per eV and atom, with root-mean-square velocities of 1.96 and 5.80 × 10⁵ m/s. With one relaxation time, the current's spin polarisation is 2%, in favour of the minority spin.", "The remaining notes are on the crystal's structure and ground state.", "The magnetic order is undecided, since a rougher run with opposed spins, which are slight within the atomic spheres, ended near or below parallel spins and wasn't followed up. DFT often gives a metal weak moments that the real one lacks, so this one's may not be real."]}, "run_times": {"this_property": ["r²SCAN+rVV10 single point with band energies, 5 runs (19 atoms, 162 k-points, spin-polarised): from 38 s (bands at 40 k-points) to 1.7 min (bands at 320 k-points) on 16 vCPUs (AMD EPYC), summing to 6.2 min.", "BoltzTraP2, band interpolation and Boltzmann transport, 3 runs (19 atoms, 8 bands): from 3 s (40 irreducible k-points) to 4 s (295 irreducible k-points) on 4 vCPUs (AMD EPYC), summing to 10 s.", "Together these used 99 vCPU-minutes."]}}